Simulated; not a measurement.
{"formula": "Sr2MgP2", "space_group": "Ibam", "property": "band gap", "method": {"name": "HSE06, without phonons or spin–orbit coupling, but for the values that name the coupling", "program": "dft", "known_error": "In our tests on 150 semiconductors to which it gave 1 to 4 eV, HSE06 missed the measured gap by 0.3 eV on average, and was up to about 1 eV too narrow in ionic ones."}, "notes": ["Coordinates of k are in the reciprocal axes of the conventional cell."], "structure": {"cell": {"a": 6.847, "b": 12.325, "c": 6.242}, "sites": [["Sr", "8j", 0.1688, 0.3562, 0], ["Mg", "4a", 0, 0, 0.25], ["P", "8j", 0.2223, 0.1111, 0]], "relaxed_in": "r²SCAN+rVV10", "starting_structure": "a calculated one from the Alexandria database"}, "values": {"band_gap_eV": 1.97, "gap_type": "direct", "valence_top_at": "zone-boundary point k = (0, 1, 0)", "conduction_bottom_at": "zone-boundary point k = (0, 1, 0)", "least_direct_gap_eV": 1.97, "band_gap_with_spin_orbit_eV": 1.97}, "ground_state": {"method": "r²SCAN+rVV10", "program": "dft", "energy_above_hull_meV_per_atom": 25, "band_gap_eV": 1.57, "magnetic_order": "none"}, "notes_on_the_results": {"notes": ["Spin–orbit coupling doesn't change the gap in r²SCAN on this structure, and so is taken not to change HSE06's.", "The remaining notes are on the crystal's structure and ground state.", "The crystal lies 25 meV per atom above another structure of this formula, one from OQMD in space group Cmc2_1."]}, "run_times": {"this_property": ["HSE06 single point with band energies (10 atoms, 32 k-points, bands at 1 k-point): 17 s on 16 vCPUs (AMD EPYC).", "r²SCAN single point, 2 runs (10 atoms): 7 s (32 k-points) and 10 s (147 k-points) on 4 vCPUs (AMD EPYC).", "r²SCAN single point with band energies, 2 runs (10 atoms, 32 k-points): 10 s (bands at 10 k-points) and 15 s (bands at 66 k-points) on 4 vCPUs (AMD EPYC).", "r²SCAN+SOC single point with band energies (10 atoms, 32 k-points, with a search for the band edges over many further k-points): 12 s on 16 vCPUs (AMD EPYC).", "Together these used 11 vCPU-minutes.", "Of these, the runs added for a study of the band edges with spin–orbit coupling (methods run: r²SCAN, r²SCAN+SOC) used 6.0 vCPU-minutes.", "A calculation may also rest on runs that weren't added for it."]}}